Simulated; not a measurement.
{"material": "ZnO with Na on 8.33% of the cation sites and compensating vacancies on 4.17% of the O sites, stress-free", "series": ["ZnO with 2n Na on cation sites and n anion vacancies, in a cell of 48 formula units, stress-free: the number n changes"], "method": "Plane-wave PAW DFT in our DFT code, with static nuclei, in a neutral periodic cell of 48 formula units, Zn44Na4O46. Structures were searched with the learned potential PET-MAD, which also proposed the steps, and relaxed on r²SCAN+rVV10's forces at the k-point (¼, ¼, ¼). Values in r²SCAN, PBEsol and LDA are each relaxed again in that functional, on its own lattice, and HSE06's are single points on the r²SCAN+rVV10 structures. Energies, gaps and charges are taken on four k-points that include Γ, after a search for lower electronic states, which also tries spin in the main method, and in the others if the gap is narrow. A gap is between the last filled and the first empty level there, a defect's included. The smooth cutoff is centred at 570 eV, or 510 eV in HSE06. The cell's size and c/a are free, and it keeps its hexagonal or cubic shape. The cations are in one fixed quasi-random arrangement. VASP 6.6.1 repeated the r²SCAN+rVV10 points at (¼, ¼, ¼) and 600 eV. Coordinations are Hoppe's effective ones, with their weighted bond lengths. PET-MAD tried each compensating vacancy or guest anion on each site in turn, separately in each stress-free phase. The layered structure is the wurtzite's own cell, relaxed with each column's mean buckling held at zero, so it needn't be a minimum. Rock salt and zinc blende have a quasi-random arrangement of their own. Two cells' levels are lined up by the mean electrostatic potential at their O atoms. There is no vibrational, surface or interface energy.", "known_errors": ["The checks against measurements give mean differences, for r²SCAN+rVV10 unless another method is named. Our marks were set beforehand. A value's is in brackets, and changes between compositions or stresses have to be within 50% of their size, with 80% going the right way.", "The lattice constant a, against AlScN and GaScN films: 0.8% off on 13 values (mark 1%); the changes are 31% off; 9 of 9 go the right way. This met our marks.", "The ratio c/a, against AlScN, AlBN, GaScN and ZnMgO films: 0.9% off on 20 values (mark 1.5%); the changes are 33% off; 12 of 12 go the right way. This met our marks.", "The HSE06 gap, against AlScN, AlBN, AlYN and ZnMgO films: 12% off on 13 values (mark 10%); the changes are 39% off; 7 of 8 go the right way. This missed our marks.", "The dopant's share past which rock salt is lower than wurtzite, against where it first appears in films: 33% off on 4 values (mark 25%). This missed our marks. It's 49% against 35 to 40% in AlScN, 37% against 58% in ZnMgO, and 19% against 30% in AlCrN.", "Other dopants weren't checked, nor the effects of vacancies or strain.", "VASP's r²SCAN+rVV10 differs by 1% on 7 energies (of 339 meV per formula unit on average).", "In undoped crystals, on 33 energies (of 350 meV per formula unit on average), the differences from the RPA are 3% for r²SCAN+rVV10, 5% for r²SCAN, 9% for PBEsol, 6% for LDA and 4% for HSE06.", "A doped cell's stress-free phases are searched twice, the second time harder. So a lower form may remain.", "Another quasi-random arrangement of the dopants changed 36 energies between phases by 5% on average, and 27 meV per formula unit at most."], "energy_over_the_wurtzite_phase_meV_per_formula_unit": {"layered hexagonal (held flat)": {"r²SCAN+rVV10": 78.6, "r²SCAN": 91.0, "PBEsol": 95.7, "LDA": 93.0, "HSE06": 105.8, "r²SCAN+rVV10 in VASP": 77.5, "methods_agree_on_the_sign": "yes"}, "rock salt": {"r²SCAN+rVV10": 65.1, "r²SCAN": 117.4, "PBEsol": 135.9, "LDA": 117.6, "HSE06": 179.2, "r²SCAN+rVV10 in VASP": 60.4, "methods_agree_on_the_sign": "yes"}, "zinc blende": {"r²SCAN+rVV10": 19.0, "r²SCAN": 21.0, "PBEsol": 17.0, "LDA": 15.5, "HSE06": 27.2, "r²SCAN+rVV10 in VASP": 19.4, "methods_agree_on_the_sign": "yes"}}, "lowest_of_these": {"r²SCAN+rVV10": "wurtzite", "r²SCAN": "wurtzite", "PBEsol": "wurtzite", "LDA": "wurtzite", "HSE06": "wurtzite", "r²SCAN+rVV10 in VASP": "wurtzite"}, "changes": {"from": "ZnO, stress-free", "the layered hexagonal (held flat) phase's energy over the wurtzite phase's, in meV per formula unit": {"r²SCAN+rVV10": -29.0, "r²SCAN": -27.8, "PBEsol": -26.0, "LDA": -31.4, "HSE06": -25.4, "methods_agree_on_the_sign": "yes"}, "the rock salt phase's energy over the wurtzite phase's, in meV per formula unit": {"r²SCAN+rVV10": -86.6, "r²SCAN": -88.5, "PBEsol": -88.3, "LDA": -99.1, "HSE06": -84.2, "methods_agree_on_the_sign": "yes"}, "the zinc blende phase's energy over the wurtzite phase's, in meV per formula unit": {"r²SCAN+rVV10": 1.6, "r²SCAN": 3.0, "PBEsol": 3.0, "LDA": 2.3, "HSE06": 4.3, "methods_agree_on_the_sign": "too close to tell"}, "the wurtzite phase's gap, in eV": {"r²SCAN+rVV10": -0.22, "r²SCAN": -0.21, "PBEsol": -0.14, "LDA": -0.18, "HSE06": -0.31, "methods_agree_on_the_sign": "yes"}, "the wurtzite phase's last filled and first empty levels, in eV": {"HSE06": [0.02, -0.28]}}, "phases": {"wurtzite": {"search": "PET-MAD relaxed 171 starts, of which 168 kept this phase, and r²SCAN+rVV10 refined 16.", "r²SCAN+rVV10": {"a_A": 3.256, "c_A": 5.237, "c_over_a": 1.608, "mean_u": 0.3847, "least_and_most_buckling_of_a_column_A": [-0.02, 0.72], "volume_per_cation_site_A3": 24.05, "by_element": {"Zn": {"coordination": 3.9, "bond_A": 1.96, "bader_charge_e": 1.27}, "Na": {"coordination": 3.4, "bond_A": 2.195, "bader_charge_e": 0.86}, "O": {"coordination": 3.9, "bond_A": 1.967, "bader_charge_e": -1.29}}}, "r²SCAN": {"a_A": 3.268, "c_A": 5.254}, "PBEsol": {"a_A": 3.263, "c_A": 5.256}, "LDA": {"a_A": 3.219, "c_A": 5.193}, "gap_eV": {"r²SCAN+rVV10": 0.99, "r²SCAN": 1.05, "PBEsol": 0.58, "LDA": 0.63, "HSE06": 2.26}, "lowest_sites_found": [{"what": "anion vacancy", "bonded_sites": ["Na", "Zn", "Zn", "Zn"], "nearest_dopant_A": 2.0, "nearest_vacancy_A": 3.2}, {"what": "anion vacancy", "bonded_sites": ["Na", "Na", "Zn", "Zn"], "nearest_dopant_A": 2.0, "nearest_vacancy_A": 3.2}]}, "layered hexagonal (held flat)": {"r²SCAN+rVV10": {"a_A": 3.45, "c_A": 4.421, "c_over_a": 1.281, "mean_u": 0.5, "least_and_most_buckling_of_a_column_A": [0.0, 0.0], "volume_per_cation_site_A3": 22.78, "by_element": {"Zn": {"coordination": 4.3, "bond_A": 2.017, "bader_charge_e": 1.29}, "Na": {"coordination": 3.9, "bond_A": 2.176, "bader_charge_e": 0.85}, "O": {"coordination": 4.4, "bond_A": 2.025, "bader_charge_e": -1.31}}}, "r²SCAN": {"a_A": 3.459, "c_A": 4.445}, "PBEsol": {"a_A": 3.451, "c_A": 4.461}, "LDA": {"a_A": 3.41, "c_A": 4.389}, "gap_eV": {"r²SCAN+rVV10": 0.99, "r²SCAN": 1.06, "PBEsol": 0.61, "LDA": 0.65, "HSE06": 2.17}, "last_filled_and_first_empty_levels'_shifts_from_the_wurtzite_phase_eV": {"HSE06": [-0.03, -0.12]}}, "rock salt": {"search": "PET-MAD relaxed 171 starts, of which 171 kept this phase, and r²SCAN+rVV10 refined 18.", "r²SCAN+rVV10": {"a_A": 4.274, "volume_per_cation_site_A3": 19.52, "by_element": {"Zn": {"coordination": 5.6, "bond_A": 2.11, "bader_charge_e": 1.31}, "Na": {"coordination": 6.0, "bond_A": 2.285, "bader_charge_e": 0.85}, "O": {"coordination": 5.8, "bond_A": 2.119, "bader_charge_e": -1.33}}}, "r²SCAN": {"a_A": 4.288}, "PBEsol": {"a_A": 4.287}, "LDA": {"a_A": 4.231}, "gap_eV": {"r²SCAN+rVV10": 1.28, "r²SCAN": 1.3, "PBEsol": 0.75, "LDA": 0.9, "HSE06": 2.39}, "last_filled_and_first_empty_levels'_shifts_from_the_wurtzite_phase_eV": {"HSE06": [-0.08, 0.05]}, "lowest_sites_found": [{"what": "anion vacancy", "bonded_sites": ["Zn", "Zn", "Zn", "Zn", "Zn", "Zn"], "nearest_dopant_A": 4.8, "nearest_vacancy_A": 7.4}, {"what": "anion vacancy", "bonded_sites": ["Zn", "Zn", "Zn", "Zn", "Zn", "Zn"], "nearest_dopant_A": 4.8, "nearest_vacancy_A": 7.4}]}, "zinc blende": {"search": "PET-MAD relaxed 171 starts, of which 171 kept this phase, and r²SCAN+rVV10 refined 18.", "r²SCAN+rVV10": {"a_A": 4.568, "volume_per_cation_site_A3": 23.83, "by_element": {"Zn": {"coordination": 3.9, "bond_A": 1.959, "bader_charge_e": 1.27}, "Na": {"coordination": 3.2, "bond_A": 2.208, "bader_charge_e": 0.86}, "O": {"coordination": 3.9, "bond_A": 1.967, "bader_charge_e": -1.29}}}, "r²SCAN": {"a_A": 4.584}, "PBEsol": {"a_A": 4.58}, "LDA": {"a_A": 4.52}, "gap_eV": {"r²SCAN+rVV10": 0.98, "r²SCAN": 1.03, "PBEsol": 0.57, "LDA": 0.63, "HSE06": 2.24}, "last_filled_and_first_empty_levels'_shifts_from_the_wurtzite_phase_eV": {"HSE06": [-0.04, -0.06]}, "lowest_sites_found": [{"what": "anion vacancy", "bonded_sites": ["Na", "Zn", "Zn", "Zn"], "nearest_dopant_A": 2.0, "nearest_vacancy_A": 3.2}, {"what": "anion vacancy", "bonded_sites": ["Na", "Na", "Zn", "Zn"], "nearest_dopant_A": 2.0, "nearest_vacancy_A": 3.2}]}}, "r²SCAN+rVV10_structure_of_the_wurtzite_phase": {"cell_A": [[9.769, 0.0, 0.0], [0.0, 11.28, 0.0], [0.0, 0.0, 10.475]], "fractional_positions": {"Zn": "0.9993 0.0004 0.0004; 0.1667 0.2469 0.0050; 0.0031 0.1654 0.2533; 0.1598 0.4149 0.2554; 0.0008 0.9973 0.4978; 0.1654 0.2519 0.5015; 0.9967 0.1619 0.7511; 0.1210 0.3965 0.7675; 0.9956 0.5034 0.0066; 0.1615 0.7498 0.0036; 0.9976 0.6683 0.2528; 0.1635 0.9139 0.2473; 0.0071 0.4997 0.5000; 0.1658 0.7460 0.4949; 0.9963 0.6677 0.7507; 0.1615 0.9204 0.7508; 0.3323 0.9965 0.0017; 0.5007 0.2405 0.9978; 0.3318 0.1666 0.2499; 0.5014 0.4113 0.1863; 0.5051 0.2087 0.5144; 0.3319 0.1612 0.7543; 0.3237 0.5064 0.0096; 0.5010 0.7522 0.0006; 0.3323 0.6749 0.2565; 0.4991 0.9182 0.2490; 0.4981 0.7561 0.4992; 0.3302 0.7115 0.7603; 0.5025 0.9260 0.7494; 0.6678 0.9984 0.0010; 0.8350 0.2492 0.0040; 0.6707 0.1642 0.2493; 0.8348 0.4131 0.2522; 0.6708 0.9951 0.4979; 0.8385 0.2474 0.5031; 0.6691 0.1669 0.7524; 0.8236 0.4159 0.7541; 0.6738 0.5049 0.0028; 0.8351 0.7531 0.0006; 0.8364 0.9183 0.2475; 0.7129 0.5206 0.5160; 0.8348 0.7560 0.4993; 0.6679 0.6715 0.7505; 0.8326 0.9175 0.7497", "Na": "0.3244 0.0002 0.4927; 0.4878 0.4196 0.7686; 0.3673 0.4809 0.4401; 0.6649 0.6723 0.2504", "O": "0.0016 0.0043 0.1868; 0.1660 0.2516 0.1906; 0.0025 0.1650 0.4427; 0.1598 0.4129 0.4414; 0.9976 0.0005 0.6882; 0.1665 0.2490 0.6933; 0.0010 0.1681 0.9389; 0.1649 0.4171 0.9434; 0.9987 0.5002 0.1925; 0.1645 0.7464 0.1885; 0.9945 0.6628 0.4424; 0.1463 0.9044 0.4304; 0.9944 0.5004 0.6911; 0.1602 0.7509 0.6881; 0.9996 0.6647 0.9379; 0.1645 0.9144 0.9409; 0.3290 0.0022 0.1908; 0.5021 0.2408 0.1897; 0.3372 0.1940 0.4335; 0.3299 0.9973 0.7042; 0.4985 0.2400 0.6913; 0.3310 0.1656 0.9432; 0.4951 0.4171 0.9789; 0.3310 0.5002 0.2033; 0.4808 0.7598 0.1806; 0.3358 0.6720 0.4437; 0.5139 0.9153 0.4336; 0.5013 0.7550 0.6934; 0.3305 0.6655 0.9359; 0.5009 0.9186 0.9388; 0.6684 0.0003 0.1881; 0.8373 0.2473 0.1919; 0.6742 0.1661 0.4394; 0.8362 0.4124 0.4424; 0.6697 0.0026 0.6879; 0.8349 0.2513 0.6922; 0.6701 0.1664 0.9403; 0.8354 0.4153 0.9411; 0.6725 0.4878 0.1900; 0.8504 0.7596 0.1827; 0.6658 0.6702 0.4594; 0.8349 0.9181 0.4368; 0.6691 0.5056 0.6922; 0.8345 0.7528 0.6907; 0.6673 0.6684 0.9400; 0.8340 0.9190 0.9371"}}, "run_times": ["one phase's search with PET-MAD, and its r²SCAN+rVV10 relaxations in our DFT code, 6 runs (94 atoms): 466 to 1,443 s each on 8 vCPUs (AMD EPYC, AMD EPYC 9755, Intel Xeon).", "one route's r²SCAN+rVV10 relaxations and elastic bands in our DFT code, with starts and steps from PET-MAD (94 atoms): 617 s on 8 vCPUs (AMD EPYC 9755).", "r²SCAN+rVV10 single points in our DFT code, with a search for lower electronic states and Bader charges (94 atoms): 818 s on 8 vCPUs (AMD EPYC 9755).", "the phases, bands and saddle relaxed again in r²SCAN, in our DFT code, with steps from PET-MAD (94 atoms): 469 s on 8 vCPUs (AMD EPYC 9755).", "r²SCAN single points in our DFT code, with a search for lower electronic states (94 atoms): 184 s on 8 vCPUs (Intel Xeon 6975P-C).", "the phases, bands and saddle relaxed again in PBEsol, in our DFT code, with steps from PET-MAD (94 atoms): 424 s on 8 vCPUs (Intel Xeon 6975P-C).", "PBEsol single points in our DFT code, with a search for lower electronic states (94 atoms): 673 s on 8 vCPUs (AMD EPYC 9755).", "the phases, bands and saddle relaxed again in LDA, in our DFT code, with steps from PET-MAD (94 atoms): 427 s on 8 vCPUs (AMD EPYC 9755).", "LDA single points in our DFT code, with a search for lower electronic states (94 atoms): 536 s on 8 vCPUs (AMD EPYC 9755).", "HSE06 single points in our DFT code, with a search for lower electronic states (94 atoms): 70 s on one H100."]}